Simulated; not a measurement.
{"formula": "NiS", "space_group": "P6_3/mmc", "property": "the elastic constants, and the bulk, shear and Young's moduli, in a hybrid", "method": {"name": "small strains in a hybrid, starting from the crystal as relaxed in HSEsol", "program": "dft", "run_in": "HSEsol", "as_run": ["The DFT code strained the relaxed crystal in HSEsol. Its stresses aren't corrected for its coarse k-mesh, since r²SCAN may not hold this insulator's state."], "in_general": "The crystal is strained slightly along each independent direction, in the hybrid that relaxed it and its own magnetic order. Each cell's atoms are relaxed on a coarse k-mesh, and r²SCAN's change of stress on a fine one corrects for that, except in a magnetic or correlated insulator, or where a strain nearly closes r²SCAN's gap. The moduli are Hill's means at 0 K. The DFT code relaxes the crystal and each strained cell's atoms, and gives the stresses. Our own scripts combine them and fit the constants."}, "caution": "Some of these results are doubtful; see the notes after them.", "values": {"bulk_modulus_in_GPa": 120, "shear_modulus_in_GPa": 58, "Young's_modulus_in_GPa": 150}, "structure": {"cell": {"a": 3.444, "c": 5.429}, "sites": [["Ni", "2a", 0, 0, 0], ["S", "2c", "1/3", "2/3", 0.25]], "relaxed_in": "HSEsol", "starting_structure": "a measured one from the Crystallography Open Database"}, "notes_on_the_results": {"notes": ["The DFT code strained the relaxed crystal in HSEsol. Its stresses aren't corrected for its coarse k-mesh, since r²SCAN may not hold this insulator's state.", "Elastic constants in GPa (atoms relaxed under strains of about 1%, x along a and y in the plane of a and b): C₁₁ = 205, C₁₂ = 83.8, C₁₃ = 76.6, C₃₃ = 195, C₄₄ = 53.9.", "A polycrystal, by Hill's mean: bulk modulus 120 GPa, shear modulus 58.0 GPa, Young's modulus 150 GPa, Poisson's ratio 0.29."]}, "run_times": {"this_calculation": ["HSEsol relaxation in a fixed cell for the elastic constants, 5 runs (4 atoms, 196 k-points, spin-polarised): from 26 s (1 step) to 2.7 min (3 steps) on 16 vCPUs, summing to 7.0 min."]}}